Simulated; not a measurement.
{"material": "amorphous Sm₀.₈Si₀.₂O₁.₃₇N₀.₁₅ on Ge", "family": "amorphous insulators on silicon, germanium and other cubic channels", "design": {"channel": "Ge", "host": "Sm", "guest": "Si", "share": 0.2, "nitrogen": 0.1}, "what": "one cell of amorphous Sm₀.₈Si₀.₂O₁.₃₇N₀.₁₅", "formula": "Sm32N6O55Si8", "method": "Quenched from the melt with the learned potential PET-MAD, which also gave the vibrations, and relaxed with its cell in r²SCAN (our DFT code). The gap with vibrations is from one snapshot, so its difference from the gap at rest is noisy. A gap is at Γ. It passes over one filled level for every 20 anions, and up to as many empty ones that are spread over fewer than ten atoms. The optical permittivity is from r²SCAN in VASP.", "check_against_measurements": {"summary": "This method failed its check, against internal photoemission from one group on 12 channels and photoemission from seven groups on silicon. Between channels, a change in the insulator's conduction edge over the channel's valence edge was 0.68 eV off (root mean square), where 0.5 was allowed and predicting no change gives 0.70. A change of insulator was 0.69 eV off for electrons, against 0.64, and 0.87 for holes, against 0.92. Without silica, both were about twice as far off as predicting no change. Against internal photoemission, the conduction edges of insulators other than silica lay 0.5 eV too low on silicon, on average, and 0.5 eV too high on germanium. Barriers for holes were 0.7 eV too high on average, and Al₂O₃'s and HfO₂'s on silicon 0.9 to 2.3 eV too high. Nine of the alloy channels weren't compared, SiGe among them. The channel's gap, which the barrier for electrons subtracts, is unchecked, as are the density, the permittivity and the bonds.", "properties": {}}, "known_limit": "Where our DFT code holds a lanthanide's 4f shell in the core, it uses pslibrary's PAW files with an added f projector. That projector was set by agreement with VASP, so a repeat in VASP isn't wholly independent.", "caveats": ["The learned potential treated Sm as Y. DFT has Sm with its 4f shell in the core, so the edges leave out any 4f levels.", "By our own rule, a cell is partly crystallised if its cations' strongest Bragg peak is over half a perfect crystal's. Glassy ones have 0.15 to 0.4 of it, and some lie between.", "The hybrid's gaps of these glasses can miss those of real films by about 2 eV either way. Silica's is 9.9 eV against a measured 8.9 (Afanas'ev and Stesmans, 2000)."], "quench_ps": 13.8, "partly_crystallised": false, "density_g_cm3": 6.48, "optical_permittivity_zz": 3.938, "gap_ev": {"r2scan": 3.372, "hse06": 4.216, "dielectric_dependent_pbe0": 4.974, "dielectric_dependent_pbe0_with_vibrations": 4.829}, "cations": {"Si": {"anions_around": 4.0, "median_bond_angstrom": 1.651}, "Sm": {"anions_around": 6.438, "median_bond_angstrom": 2.387}}, "largest_force_left_ev_angstrom": 0.047, "structure_from_learned_potential": {"lattice_angstrom": [[11.326, 0.0, 0.0], [0.0, 11.326, 0.0], [0.0, 0.0, 11.326]], "sites_fractional": [["Si", 0.1349, 0.0453, 0.6447], ["Sm", 0.5214, 0.2584, 0.1593], ["O", 0.5923, 0.9674, 0.211], ["Sm", 0.7541, 0.7253, 0.6024], ["Sm", 0.9828, 0.5059, 0.7824], ["O", 0.4027, 0.5782, 0.5559], ["O", 0.7147, 0.2106, 0.0489], ["Sm", 0.8177, 0.6341, 0.1034], ["O", 0.3807, 0.4379, 0.7488], ["O", 0.1429, 0.0184, 0.9666], ["Si", 0.6768, 0.5207, 0.3764], ["N", 0.3387, 0.2485, 0.2512], ["O", 0.95, 0.7467, 0.1971], ["Sm", 0.7921, 0.8256, 0.3211], ["Sm", 0.9145, 0.8122, 0.8369], ["Sm", 0.0353, 0.9176, 0.1125], ["Sm", 0.7487, 0.0199, 0.0795], ["Sm", 0.2524, 0.0698, 0.3793], ["O", 0.7213, 0.8131, 0.1228], ["O", 0.2716, 0.0608, 0.6916], ["Sm", 0.4566, 0.5943, 0.1845], ["O", 0.2464, 0.2703, 0.8935], ["O", 0.8859, 0.8677, 0.6476], ["O", 0.5621, 0.0581, 0.6058], ["O", 0.1494, 0.6546, 0.477], ["Sm", 0.4846, 0.731, 0.4619], ["O", 0.1152, 0.4608, 0.6631], ["N", 0.1064, 0.996, 0.5064], ["Si", 0.8903, 0.3439, 0.3874], ["O", 0.4989, 0.7685, 0.0646], ["Sm", 0.4128, 0.3398, 0.4118], ["Sm", 0.2206, 0.8534, 0.8545], ["N", 0.102, 0.2809, 0.0793], ["Sm", 0.6799, 0.258, 0.8506], ["Sm", 0.5797, 0.0206, 0.4108], ["O", 0.5052, 0.1619, 0.84], ["O", 0.7212, 0.8196, 0.7833], ["O", 0.6678, 0.8482, 0.4722], ["N", 0.5903, 0.5774, 0.8597], ["Sm", 0.2454, 0.1344, 0.0797], ["Sm", 0.8979, 0.3288, 0.0785], ["O", 0.5225, 0.7735, 0.6586], ["O", 0.5614, 0.7472, 0.2782], ["O", 0.4052, 0.9364, 0.4454], ["Sm", 0.546, 0.5146, 0.6672], ["O", 0.1136, 0.2077, 0.3757], ["O", 0.0832, 0.7773, 0.9796], ["O", 0.1473, 0.5776, 0.2634], ["O", 0.908, 0.2566, 0.5032], ["O", 0.8966, 0.2608, 0.2695], ["Sm", 0.1169, 0.6085, 0.0715], ["O", 0.8383, 0.6392, 0.9098], ["Sm", 0.06, 0.8073, 0.5752], ["Sm", 0.2562, 0.6058, 0.6759], ["O", 0.4379, 0.1051, 0.047], ["O", 0.4072, 0.9436, 0.8605], ["Sm", 0.9511, 0.0917, 0.3932], ["O", 0.3383, 0.6815, 0.8487], ["O", 0.606, 0.3295, 0.6739], ["Sm", 0.544, 0.7771, 0.8605], ["O", 0.3088, 0.2489, 0.5439], ["O", 0.3489, 0.6567, 0.3363], ["O", 0.0758, 0.173, 0.6783], ["O", 0.7803, 0.4223, 0.9072], ["O", 0.501, 0.4241, 0.0735], ["O", 0.5504, 0.4765, 0.3197], ["O", 0.5705, 0.2164, 0.3795], ["Si", 0.7355, 0.5494, 0.85], ["Sm", 0.1158, 0.3155, 0.5434], ["Sm", 0.3932, 0.5077, 0.9272], ["Sm", 0.9699, 0.6029, 0.337], ["O", 0.1369, 0.4814, 0.9202], ["O", 0.8814, 0.9854, 0.2379], ["O", 0.9007, 0.9721, 0.9678], ["O", 0.0732, 0.9541, 0.7463], ["N", 0.7623, 0.4085, 0.4166], ["O", 0.6387, 0.5969, 0.4953], ["O", 0.0393, 0.6875, 0.7419], ["O", 0.6129, 0.9779, 0.9437], ["O", 0.7808, 0.5511, 0.7104], ["Sm", 0.4088, 0.9351, 0.6411], ["Si", 0.4888, 0.0463, 0.9259], ["Si", 0.2323, 0.589, 0.3804], ["Sm", 0.3608, 0.2444, 0.7314], ["O", 0.2496, 0.4486, 0.4103], ["O", 0.3017, 0.5711, 0.0847], ["O", 0.8997, 0.7356, 0.4571], ["O", 0.9986, 0.3091, 0.8779], ["N", 0.9491, 0.5011, 0.1384], ["O", 0.755, 0.6099, 0.2906], ["Sm", 0.995, 0.1095, 0.8513], ["Si", 0.1284, 0.3369, 0.9434], ["O", 0.0096, 0.4243, 0.3973], ["Si", 0.5815, 0.8298, 0.1633], ["Sm", 0.7022, 0.2474, 0.5273], ["Sm", 0.15, 0.3536, 0.2562], ["Sm", 0.7344, 0.9904, 0.6663], ["O", 0.7711, 0.0666, 0.4778], ["O", 0.249, 0.8081, 0.6609], ["O", 0.1741, 0.0093, 0.2167], ["O", 0.8028, 0.1375, 0.7719]]}, "structure_after_r2scan": {"lattice_angstrom": [[11.401, -0.159, 0.006], [-0.159, 11.612, 0.128], [0.006, 0.128, 11.618]], "sites_fractional": [["Si", 0.1377, 0.0487, 0.6472], ["Sm", 0.5337, 0.2578, 0.1642], ["O", 0.5927, 0.9572, 0.2094], ["Sm", 0.7491, 0.7295, 0.6068], ["Sm", 0.9751, 0.5043, 0.7841], ["O", 0.3978, 0.5817, 0.5552], ["O", 0.7143, 0.211, 0.0458], ["Sm", 0.8164, 0.631, 0.1008], ["O", 0.3716, 0.4413, 0.7456], ["O", 0.1465, 0.0176, 0.9676], ["Si", 0.6817, 0.5207, 0.379], ["N", 0.3447, 0.2516, 0.2526], ["O", 0.9447, 0.745, 0.198], ["Sm", 0.7842, 0.8178, 0.3182], ["Sm", 0.9154, 0.8151, 0.8388], ["Sm", 0.0344, 0.9162, 0.1158], ["Sm", 0.7477, 0.0199, 0.0771], ["Sm", 0.2562, 0.08, 0.3807], ["O", 0.715, 0.8101, 0.1115], ["O", 0.2735, 0.0589, 0.6954], ["Sm", 0.4613, 0.5831, 0.1823], ["O", 0.2494, 0.278, 0.8937], ["O", 0.8863, 0.8701, 0.6483], ["O", 0.5653, 0.0645, 0.603], ["O", 0.1557, 0.6555, 0.4758], ["Sm", 0.4818, 0.734, 0.459], ["O", 0.1009, 0.4654, 0.6544], ["N", 0.1099, 0.0044, 0.512], ["Si", 0.8893, 0.3441, 0.3833], ["O", 0.489, 0.766, 0.0728], ["Sm", 0.4178, 0.3436, 0.4119], ["Sm", 0.2194, 0.8542, 0.8563], ["N", 0.1006, 0.2787, 0.072], ["Sm", 0.6772, 0.2589, 0.8518], ["Sm", 0.5853, 0.0218, 0.4073], ["O", 0.5011, 0.1563, 0.8401], ["O", 0.7203, 0.8227, 0.7862], ["O", 0.6651, 0.85, 0.4735], ["N", 0.5853, 0.5738, 0.8649], ["Sm", 0.2494, 0.1369, 0.0794], ["Sm", 0.8977, 0.3283, 0.0778], ["O", 0.524, 0.7683, 0.6625], ["O", 0.5724, 0.7425, 0.2772], ["O", 0.4082, 0.9345, 0.448], ["Sm", 0.5427, 0.5183, 0.6677], ["O", 0.114, 0.2136, 0.365], ["O", 0.0795, 0.778, 0.9825], ["O", 0.1468, 0.5896, 0.2666], ["O", 0.9101, 0.2581, 0.4968], ["O", 0.8815, 0.2629, 0.2702], ["Sm", 0.1222, 0.6069, 0.0705], ["O", 0.8306, 0.6401, 0.9052], ["Sm", 0.0614, 0.8103, 0.5748], ["Sm", 0.2503, 0.6042, 0.6795], ["O", 0.4455, 0.1013, 0.0474], ["O", 0.4065, 0.9416, 0.8683], ["Sm", 0.9516, 0.0921, 0.39], ["O", 0.3319, 0.6753, 0.8646], ["O", 0.5833, 0.3258, 0.6718], ["Sm", 0.5418, 0.7735, 0.8671], ["O", 0.3073, 0.2426, 0.5369], ["O", 0.3527, 0.6519, 0.3311], ["O", 0.0846, 0.174, 0.679], ["O", 0.7795, 0.4259, 0.9064], ["O", 0.512, 0.4201, 0.0725], ["O", 0.5601, 0.4733, 0.3175], ["O", 0.5766, 0.2194, 0.3789], ["Si", 0.7291, 0.5489, 0.8521], ["Sm", 0.1148, 0.3183, 0.5362], ["Sm", 0.3831, 0.4933, 0.9298], ["Sm", 0.9677, 0.6036, 0.3438], ["O", 0.1447, 0.4808, 0.9165], ["O", 0.877, 0.9826, 0.2373], ["O", 0.9024, 0.9744, 0.9681], ["O", 0.0737, 0.9578, 0.7466], ["N", 0.7705, 0.4159, 0.4213], ["O", 0.6389, 0.5957, 0.4898], ["O", 0.0387, 0.6897, 0.7447], ["O", 0.6137, 0.9817, 0.9372], ["O", 0.7679, 0.5485, 0.7137], ["Sm", 0.4112, 0.9349, 0.6417], ["Si", 0.4885, 0.0441, 0.9275], ["Si", 0.2332, 0.5912, 0.3798], ["Sm", 0.3669, 0.2454, 0.7247], ["O", 0.2502, 0.4531, 0.409], ["O", 0.2932, 0.5194, 0.1069], ["O", 0.8982, 0.7392, 0.46], ["O", 0.003, 0.3146, 0.8734], ["N", 0.9548, 0.5023, 0.1313], ["O", 0.758, 0.6075, 0.2903], ["Sm", 0.0049, 0.1146, 0.8554], ["Si", 0.1307, 0.3395, 0.9403], ["O", 0.0118, 0.4198, 0.3822], ["Si", 0.5802, 0.8242, 0.1622], ["Sm", 0.7011, 0.2475, 0.5332], ["Sm", 0.1619, 0.366, 0.2431], ["Sm", 0.736, 0.9951, 0.6734], ["O", 0.7721, 0.0695, 0.4832], ["O", 0.2506, 0.8065, 0.6653], ["O", 0.1724, 0.0145, 0.2193], ["O", 0.8043, 0.148, 0.7704]]}, "run_times": ["r²SCAN and HSE06 on the channel's crystal in our DFT code (8 atoms): 44 s on 16 vCPUs (Intel Xeon).", "melt, quench and vibrations of the glass with PET-MAD, 6 runs (101 atoms): 2,390 to 2,556 s each on 4 vCPUs (AMD EPYC).", "r²SCAN relaxation of the glass in our DFT code, 6 runs (101 atoms): 159 to 736 s each on 16 vCPUs (AMD EPYC, Intel Xeon).", "levels of the glass in our DFT code, once with HSE06 and twice with dielectric-dependent PBE0, 6 runs (101 atoms): 459 to 633 s each on 16 vCPUs (AMD EPYC, Intel Xeon).", "melt and quench of the insulator on the channel with PET-MAD, 10 runs (227 atoms): 548 to 1,308 s each on 16 vCPUs (AMD EPYC, Intel Xeon).", "r²SCAN relaxation of the stack in our DFT code, 10 runs (227 atoms): 321 to 969 s each on 16 vCPUs (AMD EPYC, Intel Xeon)."]}